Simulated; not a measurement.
{"formula": "Ba3Cu2F12", "space_group": "Pnnm", "property": "relaxed structure and formation energy", "method": {"name": "r²SCAN", "program": "dft", "known_error": "On oxides and halides in our tests, it missed measured formation enthalpies by 0.07 eV per atom and volumes by 1% on average. Its competing phases and elements may have used any of our builds. Put on one zero, their energies agreed within 0.13 meV per atom in nine of ten, but about one magnetic run in fifty ended in another state."}, "notes": ["A learned potential took the relaxation's first steps, and DFT finished it. No distortion of lower symmetry was looked for, except any that an order of spins or orbitals brings, so the crystal may be unstable against one.", "The hull is built from a list of measured and predicted phases of these elements, in the same method. Most of those were relaxed by a learned potential and then loosely by DFT, which in a few left the potential's cell as it was.", "In our tests the cohesive energies of 22 transition metals missed by 0.4 eV per atom on average, and a compound carries its elements' errors in proportion.", "A label such as Ba1 counts that element's sites, in the structure's order.", "The formation energy is relative to bcc Ba, fcc Cu and F₂ molecules.", "Our list of phases has no other structure of this formula, so none was compared.", "r²SCAN can choose the wrong magnetic order, or give one to a crystal that really has none."], "caution": "Some of these results are doubtful; see the notes after them.", "structure": {"cell": {"a": 9.912, "b": 10.283, "c": 9.595}, "sites": [["Ba", "4e", 0, 0, 0.2458], ["Ba", "4g", 0.1573, 0.3562, 0], ["Ba", "4g", 0.2907, 0.7739, 0], ["Cu", "8h", 0.1478, 0.6015, 0.3129], ["F", "4f", 0, 0.5, 0.3695], ["F", "4g", 0.0385, 0.8594, 0], ["F", "4g", 0.283, 0.0894, 0], ["F", "4g", 0.3558, 0.5293, 0], ["F", "8h", 0.0595, 0.7563, 0.3556], ["F", "8h", 0.0904, 0.6073, 0.1297], ["F", "8h", 0.1925, 0.1903, 0.2284], ["F", "8h", 0.2355, 0.4424, 0.2751]], "relaxed_in": "r²SCAN", "before_relaxation": {"source": "a guess, made by putting other elements into another crystal's structure, and relaxing or resizing it with learned potentials", "space_group": "Pnnm", "cell": {"a": 10.017, "b": 10.28, "c": 9.655}, "sites": [["Ba", "4e", 0, 0, 0.2423], ["Ba", "4g", 0.1553, 0.3584, 0], ["Ba", "4g", 0.2908, 0.7725, 0], ["Cu", "8h", 0.1511, 0.6032, 0.3116], ["F", "4f", 0, 0.5, 0.3552], ["F", "4g", 0.0445, 0.8633, 0], ["F", "4g", 0.2934, 0.0902, 0], ["F", "4g", 0.3574, 0.5281, 0], ["F", "8h", 0.0679, 0.7564, 0.3534], ["F", "8h", 0.0957, 0.6096, 0.1245], ["F", "8h", 0.1825, 0.1946, 0.2261], ["F", "8h", 0.2355, 0.4473, 0.2774]]}}, "values": {"formation_energy_eV_per_atom": -3.083, "energy_above_hull_meV_per_atom": 0, "cohesive_energy_eV_per_atom": 4.52, "band_gap_eV": 1.49, "gap_is_direct": true, "least_direct_gap_eV": 1.49, "density_g_per_cm3": 5.21, "volume_Å3_per_atom": 14.38, "magnetic_order": "antiferromagnetic", "kind_of_order_is_decided_in_this_method": true, "net_moment_μB_per_formula_unit": 0.0, "dimensions_of_bonding": 3, "is_polar": false, "nearest_neighbours_Å": {"Cu–F": 1.85, "Ba–F": 2.6}, "neighbours": {"Ba1": "10 F at 2.70 to 2.84 Å", "Ba2": "13 F at 2.65 to 3.29 Å", "Ba3": "11 F at 2.60 to 3.25 Å [2 more F at 3.36 Å]", "Cu": "6 F at 1.85 to 1.93 Å [CuF₆ octahedron, angles 86 to 93°]", "F1": "2 Cu at 1.88 Å (146° apart)", "F2": "4 Ba (1 at 2.65, 2 at 2.79 and 1 at 2.95 Å)", "F3": "2 Cu at 1.93 Å (138° apart) and 2 Ba at 3.01 and 3.25 Å", "F4": "4 Ba (1 at 2.60, 1 at 2.65 and 2 at 2.84 Å)", "F5 and F6": "1 Cu at 1.85 to 1.86 Å and 3 Ba at 2.78 to 3.29 Å", "F7 and F8": "1 Cu at 1.87 to 1.89 Å and 3 Ba at 2.70 to 2.89 Å"}, "shortest_distances_of_other_pairs_Å": {"Cu–Cu": 3.59, "Ba–Cu": 3.69}, "lowest_mixture_of_other_formulas": [{"formula": "BaCuF5", "space_group": "P-1", "share_of_atoms": 0.824, "formation_energy_eV_per_atom": -2.788, "structure_is_by_analogy": true}, {"formula": "BaF2", "space_group": "Fm-3m", "share_of_atoms": 0.176, "formation_energy_eV_per_atom": -4.183, "structure_is_from": "the Materials Project"}], "energy_above_that_mixture_meV_per_atom": -48}, "notes_on_the_results": {"notes": ["Through its 10 F, Ba1 shares faces with 4 Ba, edges with 6 Ba and 2 Cu, and corners with 2 Cu. Through its 13 F, Ba2 shares faces with 5 Ba and 2 Cu, edges with 5 Ba and 2 Cu, and corners with 1 Ba and 2 Cu. Through its 11 F, Ba3 shares faces with 4 Ba, edges with 5 Ba and 4 Cu, and corners with 1 Ba and 2 Cu. Through its 6 F, Cu shares a face with 1 Ba, edges with 4 Ba, and corners with 3 Ba and 2 Cu (Cu–F–Cu 138 to 146°).", "The relaxed crystal is itself among the listed phases, one built by analogy with a form of Ba₃Al₂F₁₂.", "The band gap is direct, at the zone-boundary point k = (0.5, 0, 0.5). The valence bands are as high at Γ, to within 0.01 eV. Here k is in the reciprocal axes of the conventional cell.", "Without a U, the gap in r²SCAN of a compound with moments on an open d shell can be several times too narrow."]}, "run_times": {"relaxation_and_ground_state": ["The learned potential PET-MAD, first guess at the structure, which DFT may not use (68 atoms): 16 s on 4 vCPUs (AMD EPYC).", "r²SCAN single point, 41 runs: from 22 s (68 atoms, 3×3×3 k-mesh, spin-polarised) to 3.6 min (136 atoms, 8 k-points, spin-polarised, light settings) on 16 vCPUs, summing to 47 min.", "r²SCAN relaxation, 2 runs (68 atoms, 3×3×3 k-mesh, spin-polarised, 5 steps): 37 to 77 s each on 16 vCPUs.", "r²SCAN single point with band energies, 2 runs (68 atoms, 54 k-points, spin-polarised): 1.9 min (bands at 57 k-points) and 3.0 min (bands at 39 k-points) on 16 vCPUs.", "Together these used 14 vCPU-hours."]}}